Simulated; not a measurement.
{"formula": "Sr2Au4AlSn3", "space_group": "P-4m2", "property": "electric field gradients and quadrupole couplings", "method": {"name": "r²SCAN", "program": "dft", "known_error": "These runs use's own PAW data, which differ from the ground state's."}, "notes": ["The gradients are for atoms at rest. Vzz is the tensor's principal value of largest size. A coupling is the size of eQVzz/h, for the isotope's tabulated quadrupole moment Q (Stone, IAEA, INDC(NDS)-0833, 2021). A site's number counts its element's sites in the structure's order.", "Spin–orbit coupling is left out, which can move the gradients at and beside Au and Sn. In our tests it moved some heavy elements' by next to nothing, and Bi's in Bi₂Se₃ by over half."], "caution": "Some of these results are doubtful; see the notes after them.", "values": {"sites": {"Sr": {"Vzz_1e21_V_per_m2": 1.69, "asymmetry": 0.64, "isotope": "87Sr", "quadrupole_coupling_size_MHz": 12.5, "highest_NQR_line_MHz": 2.01}, "Au1": {"Vzz_1e21_V_per_m2": -7.12, "asymmetry": 0.0, "Vzz_axis": "along c", "isotope": "197Au", "quadrupole_coupling_size_MHz": 94.2, "highest_NQR_line_MHz": 47.1}, "Au2": {"Vzz_1e21_V_per_m2": -6.92, "asymmetry": 0.0, "Vzz_axis": "along c", "isotope": "197Au", "quadrupole_coupling_size_MHz": 91.5, "highest_NQR_line_MHz": 45.8}, "Au3": {"Vzz_1e21_V_per_m2": 2.81, "asymmetry": 0.07, "Vzz_axis": "at right angles to c", "isotope": "197Au", "quadrupole_coupling_size_MHz": 37.2, "highest_NQR_line_MHz": 18.6}, "Al": {"Vzz_1e21_V_per_m2": -1.36, "asymmetry": 0.0, "isotope": "27Al", "quadrupole_coupling_size_MHz": 4.83, "highest_NQR_line_MHz": 1.45}, "Sn1": {"Vzz_1e21_V_per_m2": -7.12, "asymmetry": 0.0}, "Sn2": {"Vzz_1e21_V_per_m2": 2.49, "asymmetry": 0.47}}}, "structure": {"cell": {"a": 4.605, "c": 11.305}, "sites": [["Sr", "2g", 0, 0.5, 0.2454], ["Au", "1a", 0, 0, 0], ["Au", "1b", 0.5, 0.5, 0], ["Au", "2g", 0, 0.5, 0.6254], ["Al", "1c", 0.5, 0.5, 0.5], ["Sn", "1d", 0, 0, 0.5], ["Sn", "2g", 0, 0.5, 0.8651]], "relaxed_in": "r²SCAN", "starting_structure": "a calculated one from the Alexandria database"}, "ground_state": {"method": "r²SCAN", "program": "dft", "energy_above_hull_meV_per_atom": 23, "magnetic_order": "none"}, "notes_on_the_results": {"notes": ["At Au2, a coarser mesh of k-points changes the gradient by 5%.", "At Au3, a coarser mesh of k-points changes the gradient by 11%.", "By Löwdin's projections in the DFT code, Au1's d orbitals hold 9.66 electrons, and dxy + dx²−y² − (dxz + dyz)/2 − dz² is +0.03, with z along the axis of Vzz; Au2's d orbitals hold 9.66 electrons, and dxy + dx²−y² − (dxz + dyz)/2 − dz² is +0.02, with z along the axis of Vzz; Au3's d orbitals hold 9.59 electrons, and dxy + dx²−y² − (dxz + dyz)/2 − dz² is +0.01, with z along the axis of Vzz. These counts move charge from anions to cations, so they compare only between sites with like neighbours, and to about 0.03 electron. A positive imbalance makes Vzz more positive, but uneven p orbitals, which aren't counted, often outweigh it.", "The gradient at Au1, Au2 and Au3 is less sure than the known error says. Those of linear gold(I) were 11 to 38% too small, and those of square-planar gold(III) up to 1.9 mm/s off, most of all where the measured one is near zero.", "At Sr, Al, Sn1 and Sn2, a coarser mesh of k-points may change the gradient by up to a quarter, or by 0.04 × 10²¹ V/m² where it is small."]}, "run_times": {"this_property": ["r²SCAN single point with electric field gradients (10 atoms, 1,620 k-points): 3.1 min on 4 vCPUs (Intel Xeon).", "r²SCAN single point with electric field gradients on a coarser k-mesh as a check (10 atoms, 768 k-points): 57 s on 4 vCPUs (Intel Xeon).", "r²SCAN single point (10 atoms, 384 k-points): 41 s on 4 vCPUs (AMD EPYC).", "Together these used 19 vCPU-minutes."]}}